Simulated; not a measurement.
{"material": "amorphous SiO₂/largely crystalline HfO₂ with an oxide layer of 50% Ag and 50% Ba", "family": "dipole layers between amorphous silica and largely crystalline hafnia", "design": {"dopant": "Ag", "codopant": "Ba", "share": 50}, "added_cations_1e14_per_cm2": {"Ag": 3.63, "Ba": 3.63}, "method": "Learned potentials made this structure. NEP89 quenched the two films, and PET-MAD relaxed them, and then, with every mass set to 25 u, melted the middle of the stack at 5000 K, held it at 3200 K for 4.5 ps, cooled it to 1400 K in 9 ps and then to 100 K, and relaxed it. r²SCAN at 500 eV (PAW, Γ point, dipole correction) then relaxed it for up to 12 steps, towards 0.12 eV/Å. Atoms tagged 0 stayed where the potentials put them, and those tagged 2 moved as one body. The undoped stacks' and crystalline oxides' values were calculated beforehand in the DFT code, with the same PAW files. A threshold shift is the vacuum step of a blank, which is the same stack with a layer of HfO₂, less this stack's.", "check_against_measurements": "This method missed its check: for six elements, differences between mean shifts were 0.32 V off, where 0.25 was allowed and predicting no change gives 0.44. That supports a large change's direction, and not its size. The other quantities are unchecked. No measured shift was compared for Ag. No measured shift was compared for Ba.", "limits": "There is no silicon channel, gate metal or fixed charge, and the layer was put at the interface by hand. The potentials have no explicit long-range electrostatics. PET-MAD's energies favour large dipoles more than r²SCAN's do, so it probably exaggerates differences between layers. The slab's free faces can set its gap. The melt's height is fixed by an assumed volume for each oxide, which the added thickness mostly repeats.", "note": "This is one small glass. Its step scatters from glass to glass by 0.6 to 1.2 V, depending on the layer, so only the mean of many is a prediction. A state's shares are as the DFT code divides it among the atoms, and another division would give other shares.", "zero_of_the_shifts": "The blank only adds HfO₂ to HfO₂, which should shift nothing, yet its vacuum step lies 0.26 ± 0.05 V from that of the stack with no layer, for an unknown cause. So the zero of these shifts is unsure by about that much, and those from the blank were mostly more negative than the measured ones.", "threshold_shift_of_all_cells_V": {"mean": -1.157, "standard_error": 0.089, "cells": 121, "mean_from_the_stack_with_no_layer": -0.899}, "r2SCAN": {"vacuum_step_hafnia_less_silica_eV": -0.259, "slab_gap_eV": 2.704, "highest_filled_state_shares": {"O": 0.54, "Si": 0.0, "Hf": 0.02, "Ag": 0.41, "Ba": 0.02}, "lowest_empty_state_shares": {"O": 0.39, "Si": 0.01, "Hf": 0.06, "Ag": 0.52, "Ba": 0.02}, "threshold_shift_V": -1.11, "largest_force_left_eV_per_angstrom": 0.106, "dopants": {"Ag": {"effective_coordination_number": 3.14, "oxygen_bond_angstrom": 2.27, "share_of_its_oxygens_on_Si": 0.17, "share_of_its_oxygens_on_Hf": 0.92}, "Ba": {"effective_coordination_number": 5.69, "oxygen_bond_angstrom": 2.773, "share_of_its_oxygens_on_Si": 0.56, "share_of_its_oxygens_on_Hf": 0.44}}, "Si_O_Si_bridges": 45, "oxygens_on_one_Si": 6, "O_O_bonds": 0}, "structure_from_the_learned_potentials": {"cell_angstrom": [10.5, 10.5, 29.0], "elements": "O O Si O O O O Si Si O O Si O O O Si O O Si Si Si O O Si O O O Si O O Si Si O O O O O Si Si O O O Si Si O O Si O O Si O O O O O O O O O Si O Si Si O O O O Si Si O O Si Hf O O O Hf Hf O O O Hf O Hf O Hf Hf O O Hf Hf O O O O Hf O O O O Hf Hf O Hf Hf O O O O O O O O O Hf Hf Hf Hf O O O O O Hf O O Hf O O O O Hf O O O Hf Hf O O O Hf O O O O O Ag O Ag Ba Ba Ag Ag Ba O O O Ba", "tags": "10001011101011000110110111110011001110110101000100010101111001010000100011221212111121222222212221121212211211221112122212211111111212221122122111111111111111", "positions_angstrom": [[1.125, 2.105, 12.804], [0.514, 7.755, 7.98], [7.578, 5.099, 6.019], [5.448, 2.96, 7.373], [9.728, 2.248, 10.803], [6.96, 9.418, 5.801], [10.169, 8.747, 13.176], [0.371, 5.697, 11.392], [2.694, 0.541, 9.524], [1.35, 4.02, 5.434], [3.33, 10.343, 10.901], [0.034, 3.964, 6.419], [1.565, 1.554, 10.146], [5.043, 8.899, 12.454], [3.249, 5.728, 5.664], [6.077, 6.374, 8.272], [7.47, 6.648, 5.445], [10.152, 6.119, 9.98], [0.757, 2.494, 11.312], [3.808, 7.034, 6.429], [4.988, 2.999, 11.048], [10.115, 6.051, 12.779], [5.039, 7.69, 5.6], [9.029, 9.732, 12.542], [1.724, 6.597, 11.569], [0.906, 4.152, 11.259], [5.712, 1.67, 10.465], [5.698, 5.624, 11.265], [6.71, 7.757, 7.705], [0.316, 5.029, 7.61], [6.408, 0.43, 9.72], [4.44, 9.136, 10.944], [4.504, 6.445, 7.802], [2.979, 3.756, 7.505], [8.628, 0.47, 13.437], [5.657, 9.538, 10.008], [6.135, 4.092, 11.536], [4.164, 3.02, 8.33], [10.476, 7.296, 13.871], [9.95, 10.129, 11.174], [4.05, 3.232, 5.182], [2.14, 6.07, 9.141], [5.555, 2.891, 5.766], [9.32, 0.797, 10.219], [9.461, 0.794, 8.612], [3.743, 1.508, 8.738], [9.966, 0.881, 7.083], [7.782, 0.468, 10.51], [0.534, 10.145, 6.77], [2.902, 4.169, 5.914], [2.411, 9.718, 8.51], [6.196, 6.226, 9.858], [6.595, 4.036, 5.254], [4.051, 2.599, 12.233], [0.008, 2.388, 6.806], [7.697, 8.782, 12.262], [6.263, 6.547, 12.445], [4.047, 5.642, 11.327], [3.683, 7.896, 10.292], [0.559, 6.25, 8.621], [9.084, 4.483, 5.853], [6.429, 8.068, 12.974], [1.488, 8.949, 7.424], [4.406, 3.766, 9.713], [8.576, 0.774, 6.273], [6.12, 1.372, 5.591], [6.996, 5.216, 7.554], [7.029, 0.372, 6.527], [2.927, 6.5, 10.496], [2.605, 8.134, 6.538], [6.599, 0.377, 8.152], [6.583, 7.89, 6.081], [7.679, 6.684, 15.79], [8.614, 0.698, 17.82], [6.462, 5.429, 23.81], [1.543, 0.181, 22.004], [4.126, 3.829, 19.735], [2.654, 8.928, 22.286], [2.759, 5.348, 20.147], [9.32, 3.679, 21.806], [2.965, 3.632, 18.102], [1.521, 5.102, 18.086], [5.989, 0.862, 19.504], [9.335, 3.806, 19.668], [4.02, 1.931, 23.774], [4.343, 10.388, 19.693], [0.068, 0.177, 23.391], [4.073, 0.182, 21.81], [9.268, 1.93, 23.766], [2.657, 1.93, 22.295], [7.904, 5.428, 22.282], [9.267, 5.433, 23.762], [6.463, 8.924, 23.811], [3.135, 1.966, 20.131], [1.211, 1.929, 23.818], [5.318, 0.175, 23.395], [4.07, 3.678, 21.811], [0.639, 0.683, 19.41], [1.056, 4.881, 16.233], [6.789, 3.676, 22.003], [3.861, 7.221, 19.616], [5.317, 7.176, 23.389], [1.839, 1.64, 16.387], [5.318, 3.677, 23.396], [7.906, 1.928, 22.288], [8.012, 5.392, 20.124], [5.249, 5.706, 19.674], [1.54, 3.679, 22.005], [5.701, 3.463, 18.568], [5.009, 8.652, 18.83], [9.318, 7.177, 21.799], [6.79, 0.177, 22.001], [10.477, 5.658, 19.314], [7.928, 4.861, 15.231], [3.94, 1.387, 16.177], [0.065, 3.678, 23.394], [7.008, 1.834, 18.17], [2.654, 5.43, 22.289], [1.21, 5.431, 23.812], [9.322, 0.182, 21.804], [8.096, 8.904, 20.194], [4.068, 7.176, 21.805], [6.463, 1.925, 23.815], [1.833, 1.824, 18.412], [8.394, 1.998, 20.115], [3.436, 0.457, 18.014], [9.306, 10.495, 19.536], [4.04, 10.418, 14.934], [8.185, 6.755, 17.816], [2.874, 8.916, 20.236], [0.384, 3.273, 18.497], [0.065, 7.178, 23.386], [5.924, 6.126, 16.781], [1.537, 7.179, 21.994], [4.02, 8.926, 23.761], [7.904, 8.927, 22.28], [6.706, 5.271, 18.38], [5.978, 1.377, 16.538], [6.788, 7.178, 21.993], [1.212, 8.925, 23.811], [9.178, 7.267, 19.522], [9.269, 8.929, 23.756], [4.018, 5.431, 23.766], [8.154, 3.71, 18.012], [10.249, 8.73, 18.834], [4.271, 2.956, 15.042], [4.858, 8.698, 16.44], [1.563, 7.405, 14.145], [6.014, 4.048, 15.275], [9.8, 3.06, 15.834], [6.163, 1.129, 13.668], [2.233, 7.276, 16.058], [1.708, 9.224, 17.977], [2.612, 4.239, 13.753], [9.506, 7.186, 15.126], [2.689, 6.829, 18.008], [6.572, 8.016, 14.572], [1.944, 10.24, 13.453]]}, "structure_after_r2SCAN": {"cell_angstrom": [10.5, 10.5, 29.0], "elements": "O O Si O O O O Si Si O O Si O O O Si O O Si Si Si O O Si O O O Si O O Si Si O O O O O Si Si O O O Si Si O O Si O O Si O O O O O O O O O Si O Si Si O O O O Si Si O O Si Hf O O O Hf Hf O O O Hf O Hf O Hf Hf O O Hf Hf O O O O Hf O O O O Hf Hf O Hf Hf O O O O O O O O O Hf Hf Hf Hf O O O O O Hf O O Hf O O O O Hf O O O Hf Hf O O O Hf O O O O O Ag O Ag Ba Ba Ag Ag Ba O O O Ba", "tags": "10001011101011000110110111110011001110110101000100010101111001010000100011221212111121222222212221121212211211221112122212211111111212221122122111111111111111", "positions_angstrom": [[1.087, 2.068, 12.802], [0.514, 7.755, 7.98], [7.578, 5.099, 6.019], [5.448, 2.96, 7.373], [9.701, 2.171, 10.833], [6.96, 9.418, 5.801], [10.057, 8.521, 13.083], [0.372, 5.6, 11.359], [2.7, 0.53, 9.535], [1.35, 4.02, 5.434], [3.315, 10.337, 10.915], [0.034, 3.964, 6.419], [1.538, 1.514, 10.122], [4.982, 8.74, 12.427], [3.249, 5.728, 5.664], [6.077, 6.374, 8.272], [7.47, 6.648, 5.445], [10.15, 6.095, 9.969], [0.742, 2.431, 11.297], [3.808, 7.034, 6.429], [5.008, 2.996, 11.022], [10.083, 5.868, 12.739], [5.039, 7.69, 5.6], [9.026, 9.66, 12.568], [1.717, 6.5, 11.573], [0.914, 4.071, 11.16], [5.725, 1.677, 10.419], [5.734, 5.605, 11.244], [6.71, 7.757, 7.705], [0.316, 5.029, 7.61], [6.387, 0.405, 9.716], [4.385, 9.101, 10.95], [4.504, 6.445, 7.802], [2.979, 3.756, 7.505], [8.834, 0.413, 13.521], [5.607, 9.535, 10.021], [6.168, 4.073, 11.486], [4.164, 3.02, 8.33], [10.38, 7.108, 13.839], [9.901, 10.04, 11.163], [4.05, 3.232, 5.182], [2.138, 6.057, 9.132], [5.555, 2.891, 5.766], [9.298, 0.734, 10.223], [9.461, 0.794, 8.612], [3.743, 1.508, 8.738], [9.966, 0.881, 7.083], [7.759, 0.413, 10.508], [0.534, 10.145, 6.77], [2.902, 4.169, 5.914], [2.411, 9.718, 8.51], [6.217, 6.233, 9.845], [6.595, 4.036, 5.254], [4.051, 2.59, 12.177], [0.008, 2.388, 6.806], [7.561, 8.905, 12.379], [6.393, 6.494, 12.393], [4.089, 5.67, 11.317], [3.607, 7.896, 10.261], [0.559, 6.25, 8.621], [9.084, 4.483, 5.853], [6.373, 7.988, 12.998], [1.488, 8.949, 7.424], [4.42, 3.782, 9.696], [8.576, 0.774, 6.273], [6.12, 1.372, 5.591], [6.996, 5.216, 7.554], [7.029, 0.372, 6.527], [2.918, 6.472, 10.5], [2.605, 8.134, 6.538], [6.599, 0.377, 8.152], [6.583, 7.89, 6.081], [7.591, 6.315, 15.686], [8.426, -0.127, 17.63], [6.382, 4.727, 23.576], [1.463, -0.521, 21.77], [4.069, 3.136, 19.499], [2.574, 8.226, 22.051], [2.707, 4.644, 19.901], [9.24, 2.977, 21.571], [2.921, 2.941, 17.842], [1.487, 4.448, 17.893], [5.825, 0.326, 19.299], [9.278, 3.133, 19.422], [3.94, 1.229, 23.54], [4.233, 9.762, 19.466], [-0.012, -0.524, 23.157], [3.993, -0.52, 21.576], [9.189, 1.228, 23.531], [2.577, 1.229, 22.06], [7.824, 4.726, 22.048], [9.187, 4.732, 23.527], [6.384, 8.222, 23.576], [3.005, 1.288, 19.889], [1.131, 1.227, 23.584], [5.239, -0.527, 23.16], [3.991, 2.976, 21.576], [0.524, 0.03, 19.124], [1.029, 4.385, 16.02], [6.71, 2.974, 21.769], [3.853, 6.566, 19.39], [5.237, 6.474, 23.154], [1.762, 1.048, 16.095], [5.238, 2.975, 23.161], [7.826, 1.226, 22.053], [7.944, 4.69, 19.886], [5.202, 5.02, 19.464], [1.46, 2.977, 21.77], [5.624, 2.836, 18.285], [4.974, 8.042, 18.654], [9.238, 6.476, 21.564], [6.71, -0.525, 21.766], [10.428, 4.97, 19.12], [7.915, 4.557, 14.976], [3.939, 1.038, 16.044], [-0.015, 2.977, 23.159], [6.972, 1.187, 17.973], [2.574, 4.728, 22.054], [1.13, 4.729, 23.578], [9.242, -0.52, 21.569], [8.008, 8.199, 19.968], [3.988, 6.474, 21.57], [6.383, 1.223, 23.58], [1.725, 1.162, 18.141], [8.324, 1.318, 19.86], [3.382, -0.146, 17.744], [9.21, 9.785, 19.327], [4.019, 10.194, 14.691], [8.141, 6.118, 17.644], [2.797, 8.227, 19.995], [0.325, 2.639, 18.23], [-0.015, 6.476, 23.151], [5.853, 5.622, 16.62], [1.457, 6.477, 21.759], [3.94, 8.224, 23.526], [7.824, 8.225, 22.046], [6.643, 4.625, 18.146], [5.984, 0.862, 16.285], [6.708, 6.476, 21.758], [1.132, 8.223, 23.576], [9.135, 6.577, 19.35], [9.189, 8.227, 23.521], [3.938, 4.729, 23.531], [8.102, 3.045, 17.757], [10.212, 8.035, 18.689], [4.247, 2.644, 14.97], [4.74, 8.298, 16.272], [1.455, 7.284, 14.136], [5.998, 3.73, 15.002], [9.73, 2.621, 15.426], [6.134, 0.886, 13.561], [2.215, 6.8, 15.935], [1.618, 8.634, 17.797], [2.624, 4.084, 13.759], [9.392, 6.974, 15.073], [2.698, 6.134, 17.796], [6.471, 7.803, 14.588], [1.709, 10.146, 13.683]]}, "run_times": ["melt and quench of 2 cells with the learned potential PET-MAD, 64 runs (158 atoms): 1,926 to 5,491 s each on 4 vCPUs (AMD EPYC, Intel Xeon).", "r²SCAN relaxation, 122 runs (158 atoms): 113 to 1,238 s each on 16 vCPUs (AMD EPYC, Intel Xeon).", "HSE06 single point, 3 runs (158 atoms): 436 to 869 s each on 16 vCPUs (AMD EPYC, Intel Xeon)."]}